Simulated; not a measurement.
{"formula": "Ag5Se2S", "space_group": "Imm2", "property": "relaxed structure and formation energy", "method": {"name": "r²SCAN", "program": "dft", "known_error": "On compounds other than oxides and halides in our tests, it missed measured formation enthalpies by 0.06 eV per atom and volumes by 1.6% on average. Its competing phases and elements may have used any of our builds. Put on one zero, their energies agreed within 0.13 meV per atom in nine of ten, but about one magnetic run in fifty ended in another state."}, "notes": ["A learned potential took the relaxation's first steps, and DFT finished it. No distortion of lower symmetry was looked for, except any that an order of spins or orbitals brings, so the crystal may be unstable against one.", "The hull is built from a list of measured and predicted phases of these elements, in the same method. Most of those were relaxed by a learned potential and then loosely by DFT, which in a few left the potential's cell as it was.", "In our tests the cohesive energies of 22 transition metals missed by 0.4 eV per atom on average, and a compound carries its elements' errors in proportion.", "The states at the Fermi level are averaged over about 0.1 eV.", "A label such as Ag1 counts that element's sites, in the structure's order.", "The formation energy is relative to fcc Ag, trigonal Se and orthorhombic S₈.", "Our list of phases has no other structure of this formula, so none was compared."], "structure": {"cell": {"a": 4.429, "b": 12.724, "c": 6.223}, "sites": [["Ag", "2a", 0, 0, 0], ["Ag", "4d", 0, 0.3316, 0.4221], ["Ag", "4d", 0, 0.3319, 0.9092], ["Se", "4d", 0, 0.1528, 0.6682], ["S", "2b", 0, 0.5, 0.6855]], "relaxed_in": "r²SCAN", "before_relaxation": {"source": "a calculated one from the Alexandria database", "space_group": "Imm2", "cell": {"a": 4.441, "b": 12.809, "c": 6.307}, "sites": [["Ag", "2a", 0, 0, 0], ["Ag", "4d", 0, 0.3315, 0.4247], ["Ag", "4d", 0, 0.3322, 0.9101], ["Se", "4d", 0, 0.1527, 0.6706], ["S", "2b", 0, 0.5, 0.6869]]}}, "values": {"formation_energy_eV_per_atom": -0.067, "energy_above_hull_meV_per_atom": 58, "cohesive_energy_eV_per_atom": 2.86, "band_gap_eV": 0.0, "states_at_fermi_level_per_eV_per_atom": 0.49, "unenhanced_sommerfeld_coefficient_mJ_per_K2_per_mol_of_atoms": 1.16, "density_g_per_cm3": 6.91, "volume_Å3_per_atom": 21.92, "magnetic_order": "none", "dimensions_of_bonding": 3, "is_polar": true, "nearest_neighbours_Å": {"Ag–S": 2.5, "Ag–Se": 2.73}, "neighbours": {"Ag1": "2 S at 2.50 Å (125° apart), 2 Se at 2.84 Å and 4 Ag at 3.12 Å", "Ag2": "1 S at 2.70 Å, 3 Se (2 at 2.73 and 1 at 2.74 Å) and 6 Ag at 3.03 to 3.19 Å [AgSSe₃ tetrahedron]", "Ag3": "1 S at 2.55 Å, 3 Se (1 at 2.73 and 2 at 2.75 Å) and 4 Ag (1 at 3.03, 2 at 3.04 and 1 at 3.19 Å) [AgSSe₃ tetrahedron, angles 105 to 114°]", "Se": "7 Ag at 2.73 to 2.84 Å", "S": "6 Ag (2 at 2.50, 2 at 2.55 and 2 at 2.70 Å)"}, "lowest_mixture_of_other_formulas": [{"formula": "Ag2Se", "space_group": "P2_12_12_1", "share_of_atoms": 0.75, "formation_energy_eV_per_atom": -0.132, "structure_is_from": "the Materials Project"}, {"formula": "AgS2", "space_group": "Pa-3", "share_of_atoms": 0.125, "formation_energy_eV_per_atom": -0.08, "structure_is_by_analogy": true}, {"formula": "Ag2S", "space_group": "Cmcm", "share_of_atoms": 0.125, "formation_energy_eV_per_atom": -0.125, "structure_is_from": "the Materials Project"}], "energy_above_that_mixture_meV_per_atom": 58}, "notes_on_the_results": {"notes": ["Through its 2 Se and 2 S, Ag1 shares edges with 4 Ag, and corners with 14 Ag (Ag–S/Se–Ag 100 to 167°). Through its 3 Se and 1 S, Ag2 shares edges with 6 Ag, and corners with 11 Ag (Ag–S/Se–Ag 105 to 176°). Through its 3 Se and 1 S, Ag3 shares edges with 4 Ag, and corners with 15 Ag (Ag–S/Se–Ag 100 to 176°).", "No lower state came from starting with parallel spins."]}, "run_times": {"relaxation_and_ground_state": ["The learned potential PET-MAD, first guess at the structure, which DFT may not use (8 atoms): 11 s on 4 vCPUs (AMD EPYC).", "r²SCAN single point, 5 runs (8 atoms): from 12 s (192 k-points, light settings) to 34 s (480 k-points) on 4 vCPUs (AMD EPYC), summing to 1.8 min.", "r²SCAN relaxation (8 atoms, 240 k-points, 5 steps): 14 s on 16 vCPUs (AMD EPYC).", "r²SCAN single point with band energies (8 atoms, 243 k-points, bands at 210 k-points): 16 s on 16 vCPUs (AMD EPYC).", "Together these used 16 vCPU-minutes."]}}